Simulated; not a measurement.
{"material": "amorphous SiO₂/largely crystalline HfO₂ with an oxide layer of 50% Ba and 50% V", "family": "dipole layers between amorphous silica and largely crystalline hafnia", "design": {"dopant": "Ba", "codopant": "V", "share": 50}, "added_cations_1e14_per_cm2": {"Ba": 3.63, "V": 3.63}, "method": "Learned potentials made this structure. NEP89 quenched the two films, and PET-MAD relaxed them, and then, with every mass set to 25 u, melted the middle of the stack at 5000 K, held it at 3200 K for 4.5 ps, cooled it to 1400 K in 9 ps and then to 100 K, and relaxed it. r²SCAN at 500 eV (PAW, Γ point, dipole correction) then relaxed it for up to 12 steps, towards 0.12 eV/Å. Atoms tagged 0 stayed where the potentials put them, and those tagged 2 moved as one body. The undoped stacks' and crystalline oxides' values were calculated beforehand in the DFT code, with the same PAW files. A threshold shift is the vacuum step of a blank, which is the same stack with a layer of HfO₂, less this stack's.", "check_against_measurements": "This method missed its check: for six elements, differences between mean shifts were 0.32 V off, where 0.25 was allowed and predicting no change gives 0.44. That supports a large change's direction, and not its size. The other quantities are unchecked. No measured shift was compared for Ba. No measured shift was compared for V.", "limits": "There is no silicon channel, gate metal or fixed charge, and the layer was put at the interface by hand. The potentials have no explicit long-range electrostatics. PET-MAD's energies favour large dipoles more than r²SCAN's do, so it probably exaggerates differences between layers. The slab's free faces can set its gap. The melt's height is fixed by an assumed volume for each oxide, which the added thickness mostly repeats.", "note": "This is one small glass. Its step scatters from glass to glass by 0.6 to 1.2 V, depending on the layer, so only the mean of many is a prediction. A state's shares are as the DFT code divides it among the atoms, and another division would give other shares.", "zero_of_the_shifts": "The blank only adds HfO₂ to HfO₂, which should shift nothing, yet its vacuum step lies 0.26 ± 0.05 V from that of the stack with no layer, for an unknown cause. So the zero of these shifts is unsure by about that much, and those from the blank were mostly more negative than the measured ones.", "threshold_shift_of_all_cells_V": {"mean": -0.621, "standard_error": 0.083, "cells": 127, "mean_from_the_stack_with_no_layer": -0.362}, "r2SCAN": {"vacuum_step_hafnia_less_silica_eV": 0.939, "slab_gap_eV": 1.925, "highest_filled_state_shares": {"Si": 0.04, "O": 0.93, "Hf": 0.0, "Ba": 0.01, "V": 0.01}, "lowest_empty_state_shares": {"Si": 0.0, "O": 0.26, "Hf": 0.02, "Ba": 0.0, "V": 0.72}, "threshold_shift_V": -1.335, "largest_force_left_eV_per_angstrom": 0.111, "dopants": {"Ba": {"effective_coordination_number": 6.39, "oxygen_bond_angstrom": 2.766, "share_of_its_oxygens_on_Si": 0.42, "share_of_its_oxygens_on_Hf": 0.5}, "V": {"effective_coordination_number": 3.84, "oxygen_bond_angstrom": 1.725, "share_of_its_oxygens_on_Si": 0.07, "share_of_its_oxygens_on_Hf": 0.6}}, "Si_O_Si_bridges": 46, "oxygens_on_one_Si": 5, "O_O_bonds": 0}, "structure_from_the_learned_potentials": {"cell_angstrom": [10.5, 10.5, 31.0], "elements": "Si O O Si Si Si Si O O Si Si O Si O O O O O O Si O O Si O O O O Si O Si O Si O O O O O O Si O O O Si O Si O Si Si O Si O Si Si O O Si O O O O O O O Si O Si O O O O O O O O O O Hf O O O O O O Hf Hf O Hf Hf Hf Hf O Hf O O Hf Hf Hf O O O O O O Hf Hf O O O O O O O Hf O O Hf O O O O O Hf O Hf O O O O O O O Hf O Hf O Hf Hf O O O Hf O Hf Hf Ba V Ba O O O V O O O O Ba O Ba O V O O V O O O", "tags": "1110011111001010100011011001101010001010101110000111001010011011011101011112112112111111121112112111212211211121221112212111221212211211211122111111111111111111111111", "positions_angstrom": [[0.158, 0.794, 12.862], [4.12, 4.422, 10.841], [2.845, 8.2, 11.519], [3.596, 3.694, 6.722], [5.059, 10.08, 8.542], [7.18, 5.509, 13.344], [2.651, 3.478, 14.445], [9.64, 2.178, 12.889], [4.534, 2.433, 12.508], [1.391, 7.509, 11.759], [6.963, 6.134, 8.309], [6.933, 4.547, 8.6], [9.524, 9.385, 10.945], [4.485, 0.013, 5.332], [6.81, 6.064, 14.773], [4.47, 0.942, 7.846], [1.412, 0.783, 11.798], [0.477, 1.61, 7.989], [4.698, 9.013, 7.394], [1.615, 8.083, 7.181], [5.065, 0.559, 16.701], [10.204, 5.807, 9.438], [4.222, 6.594, 6.675], [10.476, 4.114, 11.444], [8.004, 3.306, 10.955], [10.227, 4.294, 7.331], [6.672, 10.283, 8.708], [4.063, 9.216, 11.324], [5.902, 4.674, 12.757], [5.058, 1.201, 6.328], [8.465, 4.485, 13.234], [3.952, 9.093, 5.93], [9.863, 10.39, 9.745], [4.401, 7.62, 5.394], [2.312, 8.982, 5.972], [0.42, 6.954, 7.108], [0.717, 8.682, 16.154], [8.428, 6.353, 7.607], [4.184, 3.159, 9.785], [5.656, 6.439, 7.417], [9.467, 10.314, 12.242], [4.059, 3.789, 8.27], [2.963, 1.498, 12.043], [3.195, 2.031, 10.44], [7.191, 3.228, 9.521], [4.502, 2.638, 5.878], [7.608, 0.792, 7.81], [0.862, 3.185, 7.806], [8.03, 2.126, 8.681], [6.885, 7.698, 11.103], [1.167, 7.687, 13.368], [0.752, 4.906, 10.289], [9.959, 5.845, 7.847], [2.048, 3.235, 6.706], [7.984, 8.865, 10.881], [10.395, 0.1, 8.243], [6.733, 6.968, 9.677], [1.39, 3.783, 9.233], [3.802, 5.15, 6.074], [4.207, 9.725, 9.818], [3.899, 0.049, 12.235], [8.996, 0.065, 7.38], [1.315, 3.938, 15.216], [4.476, 4.049, 12.393], [0.916, 9.347, 7.982], [9.16, 3.527, 12.124], [5.742, 2.584, 9.892], [5.464, 8.393, 11.595], [6.688, 1.162, 6.493], [1.608, 6.018, 11.122], [2.917, 7.122, 7.59], [7.412, 6.699, 12.238], [3.625, 9.887, 21.562], [3.874, 2.019, 21.553], [6.223, 3.745, 21.004], [6.81, 0.255, 25.668], [4.78, 2.451, 17.088], [4.896, 6.918, 19.779], [8.739, 6.031, 24.028], [1.391, 3.617, 21.101], [8.237, 8.125, 19.296], [10.004, 3.991, 23.287], [1.565, 4.75, 18.455], [7.378, 9.5, 20.428], [0.69, 5.335, 16.663], [10.369, 5.75, 20.637], [10.4, 0.74, 19.638], [5.379, 5.621, 21.155], [0.194, 2.357, 22.315], [5.337, 5.831, 24.538], [9.257, 7.6, 21.88], [5.734, 2.197, 22.567], [8.65, 1.172, 18.723], [3.65, 9.423, 24.496], [3.213, 8.085, 20.535], [10.382, 5.955, 22.696], [7.676, 7.609, 23.322], [5.714, 9.706, 19.255], [6.295, 1.221, 20.593], [10.219, 6.566, 18.07], [6.722, 4.833, 25.512], [1.754, 0.572, 17.008], [0.442, 7.532, 23.792], [5.57, 9.874, 24.478], [4.997, 9.253, 17.44], [2.58, 7.158, 18.739], [7.483, 2.698, 23.579], [6.393, 5.987, 22.828], [4.957, 7.065, 17.123], [3.818, 7.2, 22.243], [2.061, 2.494, 23.413], [3.281, 9.678, 18.864], [2.814, 0.566, 23.241], [6.135, 7.902, 24.648], [9.825, 4.063, 17.256], [7.437, 2.694, 19.542], [1.266, 8.166, 21.08], [6.455, 0.287, 22.861], [4.695, 4.118, 23.515], [3.755, 1.932, 18.756], [3.583, 6.563, 25.04], [2.898, 4.059, 22.601], [3.641, 4.701, 20.825], [10.139, 7.646, 19.734], [8.618, 9.289, 23.94], [9.962, 0.823, 23.383], [9.283, 10.043, 20.946], [8.974, 2.418, 25.618], [6.889, 8.886, 16.663], [1.91, 5.657, 23.006], [4.53, 1.309, 24.065], [10.193, 4.167, 19.374], [8.228, 4.501, 19.309], [8.252, 0.947, 24.499], [10.21, 6.493, 15.233], [10.285, 9.322, 22.671], [8.376, 4.074, 24.713], [9.432, 2.585, 20.701], [1.105, 0.757, 21.358], [6.647, 8.339, 21.738], [2.533, 7.69, 23.796], [1.528, 9.621, 23.544], [4.379, 0.574, 20.135], [2.646, 3.476, 19.475], [6.662, 0.888, 12.538], [1.919, 9.552, 17.448], [4.29, 7.104, 14.49], [7.693, 0.581, 14.994], [3.366, 4.658, 13.453], [2.283, 2.304, 13.372], [7.4, 9.442, 15.109], [0.408, 0.239, 14.315], [3.231, 8.933, 16.426], [0.126, 8.202, 11.02], [6.528, 2.942, 17.775], [7.612, 6.132, 17.333], [6.163, 9.193, 14.038], [9.884, 1.782, 16.079], [3.839, 3.093, 15.479], [3.626, 6.166, 17.793], [0.906, 2.344, 18.92], [4.115, 4.489, 18.14], [0.033, 8.079, 14.765], [2.712, 6.021, 16.342], [0.524, 9.437, 18.724], [8.898, 8.615, 14.532]]}, "structure_after_r2SCAN": {"cell_angstrom": [10.5, 10.5, 31.0], "elements": "Si O O Si Si Si Si O O Si Si O Si O O O O O O Si O O Si O O O O Si O Si O Si O O O O O O Si O O O Si O Si O Si Si O Si O Si Si O O Si O O O O O O O Si O Si O O O O O O O O O O Hf O O O O O O Hf Hf O Hf Hf Hf Hf O Hf O O Hf Hf Hf O O O O O O Hf Hf O O O O O O O Hf O O Hf O O O O O Hf O Hf O O O O O O O Hf O Hf O Hf Hf O O O Hf O Hf Hf Ba V Ba O O O V O O O O Ba O Ba O V O O V O O O", "tags": "1110011111001010100011011001101010001010101110000111001010011011011101011112112112111111121112112111212211211121221112212111221212211211211122111111111111111111111111", "positions_angstrom": [[0.318, 0.805, 12.853], [4.224, 4.445, 10.848], [3.2, 8.089, 11.678], [3.596, 3.694, 6.722], [5.059, 10.08, 8.542], [7.371, 5.513, 13.326], [3.029, 3.352, 14.534], [9.714, 2.103, 12.644], [4.801, 2.45, 12.447], [1.685, 7.468, 11.7], [6.963, 6.134, 8.309], [6.933, 4.547, 8.6], [9.824, 9.357, 10.937], [4.485, 0.013, 5.332], [7.068, 6.024, 14.782], [4.47, 0.942, 7.846], [1.596, 0.791, 11.821], [0.477, 1.61, 7.989], [4.698, 9.013, 7.394], [1.615, 8.083, 7.181], [5.502, 0.444, 16.794], [10.23, 5.824, 9.436], [4.222, 6.594, 6.675], [10.591, 4.238, 11.491], [8.116, 3.409, 10.874], [10.227, 4.294, 7.331], [6.672, 10.283, 8.708], [4.307, 9.211, 11.352], [6.043, 4.806, 12.687], [5.058, 1.201, 6.328], [8.576, 4.407, 13.215], [3.952, 9.093, 5.93], [9.974, 10.466, 9.782], [4.401, 7.62, 5.394], [2.312, 8.982, 5.972], [0.42, 6.954, 7.108], [1.18, 8.465, 16.019], [8.428, 6.353, 7.607], [4.255, 3.186, 9.792], [5.656, 6.439, 7.417], [9.742, 10.148, 12.318], [4.059, 3.789, 8.27], [3.153, 1.48, 12.053], [3.296, 2.051, 10.46], [7.229, 3.247, 9.514], [4.502, 2.638, 5.878], [7.608, 0.792, 7.81], [0.862, 3.185, 7.806], [8.03, 2.126, 8.681], [7.138, 7.7, 11.073], [1.31, 7.463, 13.279], [0.825, 4.947, 10.262], [9.959, 5.845, 7.847], [2.048, 3.235, 6.706], [8.349, 8.712, 10.758], [10.395, 0.1, 8.243], [6.783, 6.956, 9.687], [1.39, 3.783, 9.233], [3.802, 5.15, 6.074], [4.234, 9.664, 9.82], [4.11, 0.055, 12.235], [8.996, 0.065, 7.38], [1.742, 3.761, 15.397], [4.665, 4.06, 12.381], [0.916, 9.347, 7.982], [9.272, 3.531, 12.047], [5.795, 2.59, 9.862], [5.802, 8.56, 11.552], [6.688, 1.162, 6.493], [1.825, 6.028, 10.95], [2.917, 7.122, 7.59], [7.642, 6.71, 12.228], [4.07, 9.652, 21.576], [4.319, 1.768, 21.601], [6.653, 3.469, 21.058], [7.268, -0.014, 25.693], [5.202, 2.348, 17.136], [5.295, 6.571, 19.736], [9.198, 5.762, 24.053], [1.818, 3.377, 21.144], [8.634, 7.91, 19.33], [10.462, 3.722, 23.312], [1.966, 4.595, 18.579], [7.78, 9.291, 20.473], [1.141, 5.201, 16.807], [10.82, 5.561, 20.65], [10.826, 0.519, 19.68], [5.836, 5.352, 21.173], [0.657, 2.098, 22.367], [5.796, 5.562, 24.562], [9.716, 7.336, 21.924], [6.187, 1.938, 22.614], [9.05, 0.938, 18.783], [4.109, 9.154, 24.521], [3.676, 7.869, 20.555], [10.842, 5.689, 22.73], [8.135, 7.34, 23.347], [6.054, 9.387, 19.338], [6.731, 0.955, 20.599], [10.682, 6.523, 18.071], [7.18, 4.564, 25.536], [2.163, 0.396, 16.966], [0.9, 7.263, 23.817], [6.028, 9.605, 24.502], [5.402, 9.118, 17.457], [3.029, 7.016, 18.754], [7.942, 2.429, 23.603], [6.841, 5.732, 22.844], [5.409, 6.916, 17.152], [4.26, 6.949, 22.23], [2.52, 2.226, 23.438], [3.654, 9.55, 18.844], [3.272, 0.297, 23.265], [6.594, 7.633, 24.673], [10.232, 3.965, 17.393], [7.858, 2.475, 19.592], [1.734, 7.967, 21.076], [6.914, 0.018, 22.885], [5.154, 3.849, 23.539], [4.196, 1.764, 18.79], [4.042, 6.294, 25.065], [3.36, 3.791, 22.635], [4.106, 4.417, 20.861], [10.555, 7.487, 19.791], [9.077, 9.02, 23.964], [10.421, 0.554, 23.408], [9.757, 9.72, 20.939], [9.433, 2.15, 25.642], [7.301, 8.778, 16.693], [2.369, 5.388, 23.03], [4.989, 1.04, 24.089], [10.608, 3.935, 19.49], [8.639, 4.297, 19.431], [8.71, 0.678, 24.523], [10.514, 6.198, 15.311], [10.739, 9.056, 22.719], [8.835, 3.805, 24.738], [9.857, 2.32, 20.756], [1.559, 0.528, 21.349], [7.1, 8.072, 21.748], [2.992, 7.421, 23.82], [1.987, 9.352, 23.569], [4.79, 0.377, 20.155], [3.056, 3.278, 19.505], [6.865, 0.871, 12.717], [2.342, 9.393, 17.442], [4.573, 7.017, 14.551], [8.075, 0.442, 15.034], [3.602, 4.592, 13.524], [2.608, 2.234, 13.428], [7.773, 9.308, 15.132], [0.605, 0.485, 14.35], [3.672, 8.787, 16.412], [0.558, 8.306, 10.894], [6.968, 2.784, 17.818], [8.078, 5.986, 17.394], [6.497, 9.098, 14.085], [10.226, 1.67, 16.275], [4.308, 2.94, 15.45], [4.125, 6.01, 17.876], [1.313, 2.134, 18.934], [4.515, 4.274, 18.138], [0.334, 7.751, 14.787], [3.159, 5.865, 16.44], [0.94, 9.261, 18.676], [9.26, 8.427, 14.587]]}, "run_times": ["melt and quench of 2 cells with the learned potential PET-MAD, 64 runs (166 atoms): 2,913 to 5,235 s each on 4 vCPUs (AMD EPYC, Intel Xeon).", "r²SCAN relaxation, 128 runs (166 atoms): 122 to 1,188 s each on 16 vCPUs (AMD EPYC, Intel Xeon).", "HSE06 single point, 4 runs (166 atoms): 581 to 1,053 s each on 16 vCPUs (AMD EPYC)."]}